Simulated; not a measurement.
{"formula": "ErAl3(BO3)4", "space_group": "R32", "property": "band gap under pressure", "method": {"name": "r²SCAN, from cells of slightly less and more volume with the shape and atoms relaxed, at 0 K", "program": "our DFT code", "known_error": "In our tests of r²SCAN on nine mostly stiff crystals without moments, the gap's dE/d ln V was on average 1.0 eV from the measured one and its dE/dP 7 meV per GPa, though a soft crystal's error per GPa can be many times that; none of those tests used our PAW files with 4f in the core."}, "notes": ["With 4f held in the core, the band edges are those of the other electrons, and the real crystal may have a 4f level between them.", "The remaining notes are on the crystal's structure and ground state.", "Er is calculated as trivalent, with its 4f electrons held in the core, so their moment and levels are left out. Its PAW file is pslibrary's, regenerated with an added f projector that was set by agreement with VASP.", "The gap in r²SCAN is usually too narrow, but the 4f levels that are left out, above all Pr's and Tb's, can really lie inside a wide gap, and make the real one narrower still."], "values": {"gap_slope_with_pressure_meV_per_GPa": 11.5, "gap_slope_with_log_volume_eV": -2.29, "least_direct_gap_slope_with_log_volume_eV": -2.28, "hydrostatic_bulk_modulus_GPa": 199}, "structure": {"cell": {"a": 9.269, "c": 7.2}, "sites": [["Er", "3a", 0, 0, 0], ["Al", "9d", 0.5556, 0, 0], ["B", "3b", 0, 0, 0.5], ["B", "9e", 0.4435, 0, 0.5], ["O", "9e", 0.5918, 0, 0.5], ["O", "9e", 0.8512, 0, 0.5], ["O", "18f", 0.0328, 0.2159, 0.1867]], "relaxed_in": "r²SCAN", "starting_structure": "a measured one from the Crystallography Open Database"}, "ground_state": {"method": "r²SCAN", "program": "our DFT code", "energy_above_hull_meV_per_atom": 0, "band_gap_eV": 6.36, "magnetic_order_without_4f_moments": "none"}, "notes_on_the_results": {"notes": ["With 2% less and more volume (steps of 0.02 in ln V), and the shape and atoms relaxed, the pressure changes by +4.14 and −3.82 GPa, which is a bulk modulus of 199 GPa. Each 1% of volume changes a by 0.23% and c by 0.54%.", "The r²SCAN gap changes by +43 meV when squeezed and by −48 meV when stretched, so dE/d ln V is −2.29 eV and dE/dP is 11.5 meV per GPa.", "The least direct gap changes by +43 meV when squeezed and by −49 meV when stretched, so its dE/d ln V is −2.28 eV and its dE/dP is 11.5 meV per GPa."]}, "run_times": {"this_property": ["Our DFT code, r²SCAN relaxation in a fixed cell, 5 runs (20 atoms, 208 k-points): from 12 s (1 step) to 21 s (5 steps) on 16 vCPUs (AMD EPYC), summing to 77 s.", "Our DFT code, r²SCAN single point with band energies, 3 runs (20 atoms, 4×4×4 k-mesh, bands at 34 k-points): 16 s each on 4 vCPUs (AMD EPYC), summing to 48 s.", "Together these used 24 vCPU-minutes."]}}